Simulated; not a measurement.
{"formula": "Y2Al2Ge3", "space_group": "C2/m", "property": "orbital make-up of the electronic states", "method": {"name": "r²SCAN, with Löwdin's projections of the states", "program": "our DFT code", "known_error": "In our tests on 61 crystals, our DFT code and VASP agreed within 0.05 eV on a centre and 1 point on a share nine times in ten, but another choice of orbitals often changes a share by 10 to 60% of itself, and typically moves a centre by 0.1 eV, or by 0.3 for an early metal's d and 0.7 for a metal's p."}, "notes": ["Our DFT code projects the states on free atoms' orbitals, made orthogonal by Löwdin's method, and our own script averages over energy, so counts and shares are approximate.", "A shell's centre is the mean energy of the middle 80% of its filled states, over all its element's atoms, and its marks are the means around their 10% and 90% points. Its count includes its share of the bonds, so a formally empty shell has one too.", "Energies are from the Fermi level, and states are counted down to −17 eV. A shell may have gaps between its marks, so its centre is a mean and needn't be a level. Weight in a distant band can pull a mark far out, and the centre too.", "Densities of states are of both spins, and are converged to about 5%, except beside narrow peaks and in dips. Those at the Fermi level are averaged over about 0.1 eV, so beside a steep edge they take in its tail.", "The rest of the states lies in shells that aren't named, such as most elements' outer s, or in no orbital, as between the atoms. Most metals' empty p shells aren't projected on, so their neighbours' counts and shares take in part of that weight.", "The d shell of Y is wide enough to take in part of the neighbours' states, so its weight in the filled states and at the Fermi level can be too high."], "values": {"filled_shells": {"Y 4d": {"electrons_per_atom": 2.1, "centre_eV": -2.84, "lower_mark_eV": -8.0, "upper_mark_eV": -0.4}, "Al 3p": {"electrons_per_atom": 1.9, "centre_eV": -4.96, "lower_mark_eV": -10.1, "upper_mark_eV": -1.7}, "Ge 4s": {"electrons_per_atom": 1.3, "centre_eV": -9.12, "lower_mark_eV": -11.0, "upper_mark_eV": -4.5}, "Ge 4p": {"electrons_per_atom": 3.1, "centre_eV": -3.19, "lower_mark_eV": -6.1, "upper_mark_eV": -1.3}}, "states_at_the_fermi_level_per_eV_per_atom": 0.55, "mean_states_per_eV_per_atom_in_ranges_from_the_fermi_level": {"−1.5 to 0 eV": 0.26, "−0.3 to 0 eV": 0.42, "0 to 0.3 eV": 0.41, "0 to 1.5 eV": 0.43}, "shares_at_the_fermi_level_percent": {"Y 4d": 53, "Ge 4p": 20, "Al 3p": 12, "Ge 4s": 4, "the rest": 11}, "states_at_the_fermi_level_per_eV_per_atom_of_its_element": {"Y 4d": 1.02, "Al 3p": 0.23, "Ge 4s": 0.049, "Ge 4p": 0.25}}, "structure": {"cell": {"a": 15.188, "b": 4.14, "c": 11.737, "beta": 126.07}, "sites": [["Y", "4i", 0.1018, 0, 0.4511], ["Y", "4i", 0.2302, 0, 0.8347], ["Al", "4i", 0.0914, 0, 0.163], ["Al", "4i", 0.4525, 0, 0.1864], ["Ge", "4i", 0.1157, 0, 0.9674], ["Ge", "4i", 0.3371, 0, 0.6823], ["Ge", "4i", 0.4154, 0, 0.3738]], "relaxed_in": "r²SCAN", "starting_structure": "a calculated one from the Alexandria database"}, "ground_state": {"method": "r²SCAN", "program": "our DFT code", "energy_above_hull_meV_per_atom": 16, "magnetic_order": "none"}, "notes_on_the_results": {"notes": ["Within 1.5 eV of the Fermi level the density of states, per eV and atom and averaged over about 0.1 eV, is highest (0.59) at the upper end of that range. Within 1.5 eV of the Fermi level it is lowest (0.088) at −0.50 eV."]}, "run_times": {"this_property": ["Our DFT code, r²SCAN single point with density of states (14 atoms, 9×9×9 k-mesh, 17×17×17 k-mesh for the density of states): 9.3 min on 16 vCPUs (AMD EPYC)."]}}